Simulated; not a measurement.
{"material": "amorphous Zn₅₈In₂₄Ge₁₂Sn₆ oxide", "family": "amorphous oxide semiconductors", "design": {"base": "Zn", "second": "In", "second_percent": 24, "third": "Sn", "third_percent": 6, "fourth": "Ge", "fourth_percent": 12}, "nominal_atomic_percent": {"Ge": 5.22, "In": 10.43, "O": 56.52, "Sn": 2.61, "Zn": 25.22}, "method": "One cell of this glass, which learned potentials quenched from the melt and DFT then relaxed. One cell's values scatter about the glass's. Springs kept the hot anions from pairing. So fast a quench leaves more disorder than a real glass has, and the composition may really crystallise or unmix. VASP then calculated the cells in r²SCAN+rVV10 at one k-point, without spin. A cell counts as relaxed if no force is over 0.15 eV/Å. A learned potential proposes how the ions follow a strain or a field, and directions in which it slides are pinned. That can leave one cell's modulus a fifth too high. The moduli are Voigt's averages, an upper bound. Neighbours are counted within 1.32 times the cation's usual distance to its three nearest anions, and their means are over the cations. The mean bond length averages each kind of bond's median. The formation energy is from the elements' crystals and molecules, whose runs had their own cutoff and k-meshes, with no correction. The electrons' responses are plain r²SCAN's. ε∞ is from our DFT code, by perturbation theory on a 3×3×3 mesh, with the cells as VASP had relaxed them. The ions' part of κ is VASP's, with Born charges from a finite field at one k-point. The spectrum is VASP's, of independent electrons on a 3×3×3 mesh, with the empty bands raised by HSE06's shift. Tauc's line is fitted where α is 30,000 to 200,000 per cm, and no gap is given where it ends well below the cells' lowest transitions. The index is at 633 nm, from our DFT code's ε∞, with that spectrum's dispersion.", "check_against_measurements": {"summary": "Against measurements on dense films and bulk glasses of oxides and oxynitrides, this method's mean error, and its root-mean-square error in a change, were: density 1% low and 5% (45 cases); Young's modulus 18% low and 21% (29 cases); index 1% high and 3% (34 cases); dielectric constant κ 3% low and 37% (76 cases); Tauc gap 13% low and 23% (31 cases, and 1 with no value). Over amorphous materials of all sorts, they were 1% high and 2% for 50 bond lengths, and 1% high and 13% for 53 coordination numbers. No formation energy or thermal conductivity was compared. Those cases had ε∞ from VASP's finite field at one k-point, so the index and κ with our DFT code's ε∞ haven't been compared with measurements.", "properties": {"density": {"bar": "met", "least_change_taken_as_resolved": "12%"}, "Young's modulus": {"bar": "missed, with an error in a change of 21% (23% among films), against a bar of 11% and 64% for predicting no change", "least_change_taken_as_resolved": "26%"}, "refractive index": {"bar": "missed, with an error in a change of 4.1% among films, against a bar of 3.5% and 19% for predicting no change", "least_change_taken_as_resolved": "7%"}, "dielectric constant κ": {"bar": "missed, with an error in a change of 37% (45% among films), against a bar of 15% and 90% for predicting no change", "least_change_taken_as_resolved": "57%"}, "mean bond length": {"bar": "missed, with an error in a change of 2.7% among films, against a bar of 2% and 22% for predicting no change", "least_change_taken_as_resolved": "4%"}, "mean coordination number": {"bar": "missed, with an error in a change of 13% (15% among films), against a bar of 10% and 69% for predicting no change", "least_change_taken_as_resolved": "17%"}}}, "atoms_in_the_cell": {"Ge": 5, "In": 12, "O": 58, "Sn": 2, "Zn": 26}, "density_g_per_cm3": 6.126, "youngs_modulus_gpa": 112.682, "mean_coordination": 4.822, "mean_bond_length_angstrom": 2.034, "formation_energy_ev_per_atom": -1.679, "static_dielectric_constant": 13.396, "refractive_index": 2.138, "bulk_modulus_gpa": 118.628, "shear_modulus_gpa": 41.993, "electronic_dielectric_constant": 4.307, "hse06_gap_between_levels_at_gamma_ev": 2.222, "failures": [], "structure_from_the_learned_potential": {"cubic_cell_side_angstrom": 10.796, "positions_angstrom": {"Ge": [[5.792, 6.828, 8.794], [2.427, 4.929, 4.568], [10.341, 1.404, 6.347], [3.495, 2.232, 4.435], [8.156, 9.723, 5.88]], "In": [[3.758, 0.301, 2.147], [8.663, 6.812, 6.997], [9.947, 1.16, 0.513], [9.454, 3.449, 8.663], [1.755, 3.159, 10.756], [6.762, 9.468, 0.132], [1.459, 9.054, 10.499], [1.871, 6.133, 1.606], [0.328, 9.187, 6.516], [6.497, 8.331, 3.594], [3.389, 9.945, 5.06], [6.71, 4.091, 6.466]], "O": [[0.044, 10.555, 10.004], [8.562, 5.912, 0.862], [5.867, 6.369, 4.389], [4.897, 1.653, 3.312], [1.563, 9.09, 4.802], [5.287, 0.679, 8.477], [4.94, 10.219, 0.603], [1.557, 5.255, 8.616], [10.536, 10.776, 2.347], [8.062, 1.53, 1.981], [0.402, 7.516, 2.482], [7.88, 0.302, 10.017], [10.62, 7.095, 6.081], [4.367, 8.792, 6.531], [9.317, 5.574, 8.554], [8.799, 4.226, 3.185], [0.961, 0.457, 6.894], [0.694, 5.027, 4.165], [9.204, 1.172, 7.694], [6.005, 4.337, 2.08], [10.159, 2.059, 4.71], [9.708, 10.412, 5.386], [5.938, 5.599, 10.007], [4.556, 9.37, 3.426], [3.126, 1.793, 0.81], [4.901, 3.832, 7.461], [8.723, 3.136, 10.743], [5.944, 7.673, 1.557], [4.075, 6.971, 8.47], [2.346, 1.012, 3.766], [2.368, 9.58, 1.614], [3.478, 3.809, 3.499], [4.172, 1.089, 5.739], [8.677, 7.301, 3.346], [8.35, 9.271, 1.412], [9.057, 8.99, 7.482], [2.95, 5.982, 5.915], [3.029, 6.23, 3.284], [7.425, 3.169, 8.223], [0.408, 5.081, 0.524], [7.529, 8.112, 5.613], [2.807, 10.256, 9.348], [10.534, 7.802, 10.583], [0.211, 2.684, 1.679], [10.694, 3.199, 6.913], [6.442, 6.276, 7.26], [6.399, 8.466, 9.082], [1.378, 8.231, 8.084], [6.808, 2.731, 4.937], [2.798, 7.387, 0.195], [7.323, 10.238, 4.146], [0.195, 2.349, 9.692], [8.457, 5.076, 5.733], [2.475, 3.305, 5.602], [2.69, 2.38, 8.732], [6.936, 10.776, 6.603], [3.146, 4.638, 0.482], [5.495, 2.494, 10.577]], "Sn": [[9.429, 7.617, 1.457], [9.605, 4.192, 1.381]], "Zn": [[5.763, 3.783, 9.212], [1.779, 3.578, 7.489], [7.199, 1.226, 8.213], [10.785, 6.153, 9.597], [1.013, 9.42, 2.985], [7.165, 1.908, 0.326], [4.168, 0.828, 10.086], [4.748, 6.822, 6.043], [6.143, 0.932, 4.851], [4.08, 8.422, 1.398], [3.11, 5.837, 9.709], [5.636, 9.769, 7.663], [6.616, 5.873, 1.005], [4.206, 2.028, 7.516], [10.596, 6.855, 4.214], [9.315, 10.275, 8.869], [7.763, 5.719, 4.016], [4.476, 3.281, 1.265], [4.784, 5.412, 3.109], [0.524, 1.566, 3.267], [3.229, 8.768, 8.186], [8.698, 10.717, 2.917], [9.992, 3.985, 5.03], [7.198, 2.947, 3.083], [1.39, 0.842, 8.796], [1.476, 6.514, 7.104]]}}, "structure_relaxed_by_dft": {"cubic_cell_side_angstrom": 10.768, "positions_angstrom": {"Ge": [[5.786, 6.813, 8.779], [2.42, 4.926, 4.546], [10.332, 1.399, 6.31], [3.501, 2.232, 4.424], [8.133, 9.699, 5.855]], "In": [[3.759, 0.286, 2.146], [8.635, 6.795, 6.976], [9.895, 1.145, 0.501], [9.427, 3.444, 8.627], [1.745, 3.151, 10.728], [6.752, 9.467, 0.137], [1.458, 9.036, 10.475], [1.869, 6.114, 1.598], [0.329, 9.15, 6.499], [6.473, 8.308, 3.589], [3.366, 9.924, 5.062], [6.673, 4.105, 6.443]], "O": [[0.053, 10.529, 9.978], [8.541, 5.906, 0.852], [5.847, 6.341, 4.401], [4.898, 1.663, 3.283], [1.561, 9.035, 4.795], [5.289, 0.675, 8.474], [4.926, 10.195, 0.596], [1.554, 5.217, 8.604], [10.516, 10.741, 2.324], [8.04, 1.528, 1.977], [0.403, 7.489, 2.471], [7.891, 0.317, 10.0], [10.588, 7.064, 6.066], [4.358, 8.779, 6.52], [9.297, 5.562, 8.527], [8.78, 4.215, 3.174], [0.987, 0.449, 6.858], [0.689, 5.005, 4.125], [9.195, 1.163, 7.664], [5.996, 4.329, 2.083], [10.122, 2.043, 4.67], [9.7, 10.366, 5.353], [5.898, 5.578, 9.993], [4.557, 9.361, 3.439], [3.091, 1.78, 0.83], [4.863, 3.833, 7.432], [8.681, 3.14, 10.703], [5.923, 7.651, 1.562], [4.071, 6.954, 8.432], [2.349, 1.001, 3.766], [2.368, 9.543, 1.613], [3.47, 3.803, 3.47], [4.176, 1.088, 5.727], [8.643, 7.289, 3.34], [8.328, 9.266, 1.415], [9.031, 8.955, 7.459], [2.935, 5.964, 5.908], [3.022, 6.235, 3.278], [7.398, 3.171, 8.191], [0.408, 5.066, 0.518], [7.489, 8.087, 5.6], [2.799, 10.231, 9.319], [10.498, 7.799, 10.552], [0.208, 2.672, 1.661], [10.679, 3.188, 6.879], [6.445, 6.254, 7.249], [6.398, 8.449, 9.071], [1.36, 8.197, 8.077], [6.767, 2.736, 4.934], [2.782, 7.362, 0.174], [7.305, 10.215, 4.137], [0.185, 2.348, 9.657], [8.436, 5.057, 5.719], [2.472, 3.3, 5.579], [2.698, 2.367, 8.729], [6.922, 10.758, 6.59], [3.142, 4.626, 0.496], [5.454, 2.495, 10.566]], "Sn": [[9.401, 7.609, 1.455], [9.577, 4.181, 1.37]], "Zn": [[5.729, 3.767, 9.188], [1.797, 3.564, 7.464], [7.189, 1.229, 8.188], [10.762, 6.152, 9.57], [1.009, 9.385, 2.983], [7.127, 1.923, 0.33], [4.14, 0.845, 10.062], [4.726, 6.811, 6.042], [6.128, 0.926, 4.846], [4.067, 8.38, 1.378], [3.12, 5.805, 9.674], [5.627, 9.741, 7.655], [6.602, 5.852, 1.003], [4.204, 2.01, 7.501], [10.558, 6.834, 4.199], [9.305, 10.235, 8.839], [7.738, 5.692, 4.0], [4.447, 3.265, 1.305], [4.775, 5.413, 3.101], [0.542, 1.559, 3.239], [3.215, 8.743, 8.17], [8.692, 10.701, 2.932], [9.96, 3.971, 5.001], [7.163, 2.936, 3.079], [1.378, 0.844, 8.768], [1.455, 6.476, 7.092]]}}, "run_times": ["r²SCAN response to a field in our DFT code, 4 runs (99 to 103 atoms): 27 to 32 s each on one H100."]}